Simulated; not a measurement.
{"formula": "HgCdTe2", "space_group": "R3m", "property": "electronic permittivity and Born charges", "method": {"name": "HSE06 perturbation theory, with the ions held, on the structure from r²SCAN+rVV10", "program": "dft", "known_error": "In our tests of HSE06 on 19 crystals without moments, the electronic permittivity was typically 2% from the measured one, and at worst 35% too low."}, "notes": ["The structure's stability wasn't tested in HSE06.", "The remaining notes are on the crystal's structure and ground state.", "With spin–orbit coupling a gap in r²SCAN+rVV10 is usually too narrow, so it needn't be nearer the real one than the gap without."], "caution": "Some of these results are doubtful; see the notes after them.", "structure": {"cell": {"a": 4.615, "c": 22.559}, "sites": [["Hg", "3a", 0, 0, 0], ["Cd", "3a", 0, 0, 0.4996], ["Te", "3a", 0, 0, 0.1254], ["Te", "3a", 0, 0, 0.6249]], "relaxed_in": "r²SCAN+rVV10", "starting_structure": "a calculated one from the Materials Project"}, "values": {"electronic_permittivity": null, "refractive_index": null, "principal_refractive_indices": null, "birefringence": null, "reflectance_below_the_gap": null, "electronic_polarisability_Å3_per_formula_unit": null, "electronic_permittivity_tensor": null, "born_charges_e": null}, "ground_state": {"method": "r²SCAN+rVV10", "program": "dft", "energy_above_hull_meV_per_atom": 4, "magnetic_order": "none"}, "notes_on_the_results": {"notes": ["The numbers that follow are only as calculated, and are too unsure to count as results. The response to a field didn't converge with the k-points of our usual mesh, nor with those of a finer one.", "Electronic permittivity ε∞, with the ions held: 9.18 in the plane of a and b and 8.85 along c, with a mean of 9.07. Well below the gap and above the vibrations, the mean gives a refractive index of 3.012, and the birefringence is 0.057, with the lower index for a field along c.", "Born charges in e, as means over directions: Hg +2.86, Cd +2.28, Te1 −2.39, Te2 −2.74.", "Where the gap without exact exchange is narrow or closed, as it is here, HSE06's electronic permittivity can be far off.", "Spin–orbit coupling closes the gap in r²SCAN+rVV10, so these values, which leave it out, may be far off.", "The remaining notes are on the crystal's structure and ground state.", "In r²SCAN+rVV10, a gap as narrow as this crystal's is often half the real one, or less."]}, "run_times": {"this_property": ["HSE06 single point (4 atoms, 64 k-points): 16 s on 16 vCPUs (AMD EPYC).", "HSE06 DFPT permittivity and Born charges with their ground state, 2 runs (4 atoms): 3.5 min (64 k-points) and 20 min (256 k-points) on 16 vCPUs.", "Together these used 6.4 vCPU-hours."]}}